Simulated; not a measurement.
{"formula": "Ca3SnN", "space_group": "Pm-3m", "property": "electric field gradients and quadrupole couplings", "method": {"name": "r²SCAN", "program": "dft", "known_error": "In our tests on 74 crystals, none a known magnet or with a U, 83 quadrupole couplings lay typically 10% from the measured ones, but small ones can be far off, and in four salts with nearly degenerate d orbitals Fe's Mössbauer splittings were mostly 1.6 to 3 times too large."}, "notes": ["The gradients are for atoms at rest. Vzz is the tensor's principal value of largest size. A coupling is the size of eQVzz/h, for the isotope's tabulated quadrupole moment Q (Stone, IAEA, INDC(NDS)-0833, 2021).", "Spin–orbit coupling is left out, which can move the gradients at and beside Sn. In our tests it moved some heavy elements' by next to nothing, and Bi's in Bi₂Se₃ by over half.", "The gradients are those of the magnetic state, whose order, uneven filling of the orbitals or slight distortion can give a site a gradient or an asymmetry that the structure's symmetry forbids. Where it makes a site's atoms differ, the largest is given. An NQR line leaves out the hyperfine field of that order, which would split it."], "caution": "The crystal's structure or ground state is in some doubt; see the notes after the results.", "values": {"sites": {"Ca": {"Vzz_1e21_V_per_m2": -8.14, "asymmetry": 0.0, "Vzz_axis": "along ⟨100⟩ (towards a neighbouring N)", "isotope": "43Ca", "quadrupole_coupling_size_MHz": 8.03, "highest_NQR_line_MHz": 1.72}, "Sn": {"Vzz_1e21_V_per_m2": 0.0}, "N": {"Vzz_1e21_V_per_m2": 0.0}}}, "structure": {"cell": {"a": 4.885}, "sites": [["Ca", "3c", 0, 0.5, 0.5], ["Sn", "1a", 0, 0, 0], ["N", "1b", 0.5, 0.5, 0.5]], "relaxed_in": "r²SCAN", "starting_structure": "a calculated one from the Alexandria database"}, "ground_state": {"method": "r²SCAN", "program": "dft", "energy_above_hull_meV_per_atom": 0, "magnetic_order": "ferromagnetic"}, "notes_on_the_results": {"notes": ["Among the atoms of Ca, Vzz lies along 3 different directions.", "The remaining notes are on the crystal's structure and ground state.", "Learned potentials relaxed some other structures of this formula and put them higher, and DFT didn't calculate them, so one may still be lower.", "DFT often gives a metal weak moments that the real one lacks, so this one's may not be real.", "Spin–orbit coupling takes the ground state's largest spin moment from 0.27 to 0.09 μB."]}, "run_times": {"this_property": ["r²SCAN single point with electric field gradients, 2 runs (5 atoms, spin-polarised): 26 s (1,458 k-points) and 48 s (3,456 k-points) on 4 vCPUs (AMD EPYC)."]}}